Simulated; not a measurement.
{"formula": "Ba4N2HCl", "space_group": "R-3m", "property": "band gap under pressure", "method": {"name": "r²SCAN+rVV10, from cells of slightly less and more volume with the shape and atoms relaxed, at 0 K", "program": "dft", "known_error": "In our tests of r²SCAN on nine mostly stiff crystals without moments, the gap's dE/d ln V was on average 1.0 eV from the measured one and its dE/dP 7 meV per GPa, though a soft crystal's error per GPa can be many times that."}, "notes": ["The remaining notes are on the crystal's structure and ground state.", "The gap in r²SCAN+rVV10 is typically 20 to 30% too narrow, by our tests."], "values": {"gap_slope_with_pressure_meV_per_GPa": -59.3, "gap_slope_with_log_volume_eV": 2.42, "least_direct_gap_slope_with_log_volume_eV": 2.22, "hydrostatic_bulk_modulus_GPa": 40.8}, "structure": {"cell": {"a": 4.031, "c": 43.288}, "sites": [["Ba", "6c", 0, 0, 0.1126], ["Ba", "6c", 0, 0, 0.3773], ["N", "6c", 0, 0, 0.2548], ["H", "3a", 0, 0, 0], ["Cl", "3b", 0, 0, 0.5]], "relaxed_in": "r²SCAN+rVV10", "starting_structure": "a calculated one, made by putting other elements into a structure from the Materials Project or the Crystallography Open Database and relaxing it with the learned potential PET-OMat"}, "ground_state": {"method": "r²SCAN+rVV10", "program": "dft", "energy_above_hull_meV_per_atom": 11, "band_gap_eV": 1.23, "magnetic_order": "none"}, "notes_on_the_results": {"notes": ["With 2% less and more volume (steps of 0.02 in ln V), and the shape and atoms relaxed, the pressure changes by +0.85 and −0.78 GPa, which is a bulk modulus of 40.8 GPa. Each 1% of volume changes a by 0.32% and c by 0.37%.", "The r²SCAN+rVV10 gap changes by −50 meV when squeezed and by +47 meV when stretched, so dE/d ln V is 2.42 eV and dE/dP is −59.3 meV per GPa.", "The least direct gap changes by −46 meV when squeezed and by +43 meV when stretched, so its dE/d ln V is 2.22 eV and its dE/dP is −54.4 meV per GPa."]}, "run_times": {"this_property": ["r²SCAN+rVV10 relaxation in a fixed cell, 5 runs (8 atoms, 200 k-points): from 3 s (1 step) to 5 s (4 steps) on 16 vCPUs (AMD EPYC), summing to 21 s.", "r²SCAN+rVV10 single point with band energies, 3 runs (8 atoms, 64 k-points, bands at 23 k-points): 6 to 7 s each on 4 vCPUs (AMD EPYC), summing to 19 s.", "Together these used 6.9 vCPU-minutes."]}}